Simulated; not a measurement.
{"step": "CH3CH(CH3)NC(CH2)NCH(CH3)CH3* → CH3CH(CH3)NCCH2* + CH3CH(CH3)N*", "face": "CoSi₂(111)", "about": "Part of a network of reactions for the thermal atomic layer deposition of CoSi2 on itself. The slab was cut from the crystal at rev-vdW-DF2's lattice (a = 5.349 Å), and is 10.7 Å thick, with its lowest 50% of atoms held and Si outermost. In rev-vdW-DF2 it had the lowest surface energy of 18 endings of 9 low-index faces that aren't polar, each in its smallest cell, at chemical potentials midway between those of the film's equilibria with its two neighbouring solids. In rev-vdW-DF2's tests of this slab with Cl, CO and an adatom, a finer k-mesh than the energies' moved an energy of adsorption by up to 0.02 eV (1.6%), a wider cell (where the site was the same) by 0.01 eV (1.2%), and more held layers by 0.09 eV (7.5%), where the percentages are of those energies' mean size.", "method": "Plane-wave PAW DFT in our DFT code. rev-vdW-DF2 made the structures and vibrations, from starts that learned potentials proposed, and r²SCAN+rVV10, optB88-vdW and RPBE are single points on those structures. optB88-vdW is close kin to rev-vdW-DF2, so their agreement shows little, and RPBE has no dispersion, so it binds large fragments too weakly. A star marks what is adsorbed. Each fragment is alone in its cell on a clean face, where a film that grows is crowded and rough. Energies are electronic, with no zero-point energy unless they say so. The slab is Co48Si96, with its lowest 72 atoms held, in a cell of 1.49 nm² by 30 Å, with a dipole correction. Its k-mesh is 2×2 shifted for structures and 3×3 shifted for energies, which are extrapolated from a Gaussian smearing of 0.2 eV. Each energy had a search for lower electronic states. rev-vdW-DF2's also tested for a magnet, and the other methods have spin only where it found one. Wavenumbers are with the slab held still, so by the reduced mass the stretch of a bond to one of its atoms is too low, by up to about half where that atom is much the lighter. Reactants and products are each at their lowest found, and apart, from runs that aren't among those timed here. Atoms count as bonded within 1.22 times the sum of their covalent radii plus 0.1 Å, and hollows of different stacking aren't told apart.", "search": "The learned potential PET-MAD began 18 scans and 40 guesses with the bonds half made, and refined the lowest, which it also tried at 24 other places. Another learned potential climbed from 32 copies of the lowest tops. DFT tried 3 of the lowest paths, and a lower one may exist. Moves between sites and conformers are taken to be faster than the step. One calculator jumped between all these structures, which is the likely cause of any warning on its trajectory's energy.", "known_errors": ["Against 15 barriers of small molecules on Ru, Rh, Ir and NiAl, derived from measurements (three are those of functionals that match molecular beams, one of them RPBE), the mean absolute error was 0.41 eV (46% of the mean size) in rev-vdW-DF2, 0.50 (55%) in r²SCAN+rVV10, 0.35 (39%) in optB88-vdW and 0.16 (18%) in RPBE. On average rev-vdW-DF2 put the 7 from the gas 0.56 eV (77%) too low, the 5 splittings on the surface 0.29 eV (31%) too low and the 3 recombinations 0.28 eV (22%) too high. In rev-vdW-DF2, 29 differences between them of over 0.2 eV (0.87 on average) were 58% off, and 86% had the right sign. So rev-vdW-DF2 missed our pass mark (0.2 eV and 25%, with differences under 50% off and 85% right in sign). RPBE met it. Trends between faces are barely tested. No measured case had a halogen, a precursor or a large ligand, or was on Mo or a silicide.", "A random 162 steps were searched again on PET-MAD alone, about three times as hard and from another seed. In rev-vdW-DF2 its top was over 0.1 eV lower (about 14% of a typical barrier) in 24, and that much higher in 11. Only 10 of the lower ones were converged saddles that lead to the products, and those were at most 0.5 eV lower.", "As a test of the program alone, VASP made r²SCAN+rVV10 single points on the same structures for 1099 steps of smaller fragments without spin. Its barriers differed from our DFT code's by a mean 0.004 eV (0.6% of their mean size), and by at most 0.03."], "outcome": "The top is a saddle that was converged on DFT's forces, with a negative curvature along its mode. DFT relaxations from its two sides gave the structures before and after it. Those could stop at 0.05 eV/Å, so either may be a shelf and no true minimum.", "top_above_the_reactants_eV": {"rev-vdW-DF2": 0.95, "r²SCAN+rVV10": 0.94, "optB88-vdW": 0.95, "RPBE": 0.72, "range": "0.23 eV, 26% of their mean size (0.01 eV without RPBE)"}, "reaction_energy_eV": {"rev-vdW-DF2": -0.08, "r²SCAN+rVV10": -0.19, "optB88-vdW": -0.02, "RPBE": -0.47, "range": "0.45 eV, 237% of their mean size (0.17 eV without RPBE)", "signs": "too near zero to tell"}, "rates": {"about": "By transition-state theory, at kT/h over the highest in free energy of the top and the two sides, with no tunnelling, diffusion or count of equivalent paths. Where two fragments meet, a constant is per site, and is to be multiplied by both coverages. The adsorbate's atoms vibrate harmonically on a rigid slab, with imaginary modes and those under 50 cm⁻¹ raised to that, which understates the entropy of what is loosely bound.", "°C": [200, 300, 400], "forward": {"rev-vdW-DF2_zero_point_change_to_the_top_eV": -0.11, "rev-vdW-DF2_prefactor_over_the_top_at_300_°C_per_s": "5.9e+13", "log10_rate_constant_per_s": {"rev-vdW-DF2": [4.7, 6.3, 7.5], "r²SCAN+rVV10": [4.9, 6.5, 7.6], "optB88-vdW": [4.7, 6.4, 7.5], "RPBE": [7.2, 8.4, 9.3], "range": [2.5, 2.1, 1.8], "range_without_RPBE": [0.2, 0.2, 0.1]}}, "backward": {"rev-vdW-DF2_zero_point_change_to_the_top_eV": -0.03, "rev-vdW-DF2_prefactor_over_the_top_at_300_°C_per_s": "6.0e+12", "log10_rate_constant_per_s": {"rev-vdW-DF2": [2.1, 4.0, 5.3], "r²SCAN+rVV10": [1.0, 3.1, 4.6], "optB88-vdW": [2.7, 4.5, 5.8], "RPBE": [0.5, 2.6, 4.2], "range": [2.2, 1.9, 1.6], "range_without_RPBE": [1.7, 1.4, 1.2]}}}, "in_rev-vdW-DF2": {"apart": {"CH3CH(CH3)NC(CH2)NCH(CH3)CH3*": "N to 1 Si; N to 1 Co and 1 Si", "CH3CH(CH3)NCCH2*": "C to 1 Si; C to 1 Co and 2 Si; N to 1 Si", "CH3CH(CH3)N*": "N to 1 Co and 1 Si"}, "along_the_path": {"before": {"eV_against_the_top_on_the_structures_mesh": -0.69, "parting_C4–N5_Å": 1.46, "bonded": "C to 1 Si; C to 1 Co; N to 1 Si (×2)"}, "top": {"eV_against_the_top_on_the_structures_mesh": 0.0, "parting_C4–N5_Å": 2.1, "bonded": "C to 1 Si; C to 1 Co and 1 Si; N to 1 Si (×2)"}, "after": {"eV_against_the_top_on_the_structures_mesh": -1.01, "parting_C4–N5_Å": 3.32, "bonded": "C to 1 Si; C to 1 Co and 2 Si; N to 1 Co and 1 Si; N to 1 Si"}}, "at_the_top": {"bonds_to_the_slab_Å": {"C1–Si(s)": [1.97], "C4–Co(s)": [1.97], "C4–Si(s)": [2.41], "N5–Si(s)": [1.67], "N16–Si(s)": [1.78]}, "own_bonds_Å": {"C1–C4": 1.5, "N5–C6": 1.43, "C6–C8": 1.53, "C6–C12": 1.54, "C4–N16": 1.35, "N16–C17": 1.48, "C17–C19": 1.53, "C17–C23": 1.53}, "bader_charge_e": -2.13, "bader_charges_e": {"C1": -0.55, "C4": 0.36, "N5": -1.39, "C6": 0.41, "C8": 0.02, "C12": 0.03, "N16": -1.43, "C17": 0.35, "C19": 0.02, "C23": 0.02}, "work_function_eV": {"clean": 5.15, "with_it": 4.34}, "d_band_centre_of_the_bonded_atoms_when_clean_eV": -1.25, "largest_move_of_a_slab_atom_Å": 0.11, "wavenumbers_cm-1": "276i 46 55 63 89 93 106 110 146 172 222 235 250 261 269 275 352 358 398 414 434 476 492 534 552 662 703 838 841 894 895 901 912 924 987 999 1020 1056 1092 1101 1119 1138 1156 1176 1258 1281 1291 1314 1315 1335 1348 1355 1367 1381 1421 1423 1426 1430 1437 1443 1445 1450 2814 2920 2925 2932 2933 2940 2970 2992 2998 3002 3007 3010 3018 3023 3026 3035", "structure_Å": "C1 0.00 0.00 1.83; H2 -0.91 -0.58 2.01; H3 0.66 -0.04 2.70; C4 -0.27 1.35 1.24; N5 -2.31 1.59 1.65; C6 -2.86 1.54 2.97; H7 -2.08 1.08 3.62; C8 -4.12 0.67 3.07; H9 -3.92 -0.35 2.72; H10 -4.92 1.10 2.45; H11 -4.48 0.63 4.11; C12 -3.12 2.96 3.50; H13 -3.92 3.43 2.91; H14 -2.23 3.58 3.42; H15 -3.44 2.93 4.56; N16 0.42 2.46 1.60; C17 0.87 2.79 2.97; H18 0.18 2.28 3.66; C19 2.30 2.31 3.23; H20 2.42 1.24 3.04; H21 3.01 2.85 2.59; H22 2.57 2.51 4.28; C23 0.76 4.30 3.17; H24 1.03 4.57 4.20; H25 1.44 4.83 2.49; H26 -0.26 4.66 2.97; Si(s) 0.65 -0.67 0.10; Co(s) -0.47 1.27 -0.73; Si(s) 0.68 3.19 0.00; Si(s) -2.62 1.22 0.04"}}, "notes": ["Whatever has over nine atoms other than H is in a wider cell than the rest. Each energy is taken against its own cell's clean slab."], "run_times": ["a search for a fragment's poses with the learned potential PET-MAD (170 atoms): 2,186 s on 16 vCPUs (Intel Xeon).", "a search for a step's saddles with the learned potential PET-MAD (170 atoms): 2,095 s on 16 vCPUs (Intel Xeon).", "rev-vdW-DF2 search for a saddle and its ends in our DFT code, with the learned potential PET-MAD choosing the steps, 2 runs (170 atoms): 1,363 to 1,649 s each on 16 vCPUs (AMD EPYC, Intel Xeon).", "rev-vdW-DF2 relaxation of a slab in our DFT code (144 atoms): 66 s on 16 vCPUs (AMD EPYC).", "rev-vdW-DF2 single point on a slab in our DFT code, with a search for lower electronic states, 3 runs (144 to 170 atoms): 41 to 635 s each on 16 vCPUs (AMD EPYC).", "r²SCAN+rVV10 single point on a slab in our DFT code, with a search for lower electronic states, 2 runs (144 to 170 atoms): 256 to 320 s each on 16 vCPUs (AMD EPYC).", "optB88-vdW single point on a slab in our DFT code, with a search for lower electronic states, 2 runs (144 to 170 atoms): 76 to 151 s each on 16 vCPUs (AMD EPYC, Intel Xeon).", "RPBE single point on a slab in our DFT code, with a search for lower electronic states, 2 runs (144 to 170 atoms): 65 to 135 s each on 16 vCPUs (AMD EPYC, Intel Xeon).", "searches for saddles and their ends with a learned potential, and not DFT (170 atoms): 20 s on one shared H100.", "rev-vdW-DF2 force constants of an adsorbate by finite differences in our DFT code, 5 runs (170 atoms): 814 to 1,270 s each on 16 vCPUs (AMD EPYC, Intel Xeon)."]}